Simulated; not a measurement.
{"series": "Sb in the voids of amorphous equal alloys of Ru", "what_changes": "the other metal", "about": "These values are gathered from the members' own records, and the series may have further members that aren't given here. A pair of members is compared in the methods that have both. The methods disagree on it if two put it in opposite orders, each by more than any stated margin, and it's otherwise too close to tell if one is within that margin. Signs are counted likewise. A percentage is null where the mean size is within the margin. Agreement between methods doesn't show that they're right.", "quantities": [{"quantity": "the mean solution energy of an extra atom that was put into a void, against its element, in eV", "methods_and_checks": ["Plane-wave PAW DFT, on paths that a learned potential proposed, in cells of 100 to 120 atoms that learned potentials quenched. The other methods are single points on them, and PBEsol's and RPBE's are scaled to their own volumes. This missed its check. In 16 scored cases in glasses of metals alone, the main method's mean barrier was on average 48% from the measured activation energy of diffusion (Hahn et al., 1987; Dörner and Mehrer, 1991; Sharma et al., 1994; Faupel et al., 2003; Rigoni et al., 2024), and too low in all, where our mark was 20%. So these single hops' barriers and rates shouldn't be taken for those of long-range diffusion. Changes between guests in one glass were off by a mean of 0.18 eV, or 65% of their measured size, and 8 of the 8 over 0.3 eV had the right sign. Ag's mean barrier in CuZr was 32% over a doubtful measurement that we had set aside beforehand. No solution energy was checked. Sites differ, so in nitrides and carbides a case's mean solution energy has a standard error of about 0.24 eV (34% of its typical size), and its mean barrier one of 0.23 eV (18%). In other hosts those are 0.16 eV (26%) and 0.18 eV (16%)."], "members": [{"member": "amorphous Ru₅₀Ti₅₀", "note": "In 3 of 6 places it took a host atom's site.", "PBEsol": 0.09, "RPBE": 0.3}, {"member": "amorphous Ru₅₀Zr₅₀", "note": "In 4 of 6 places it took a host atom's site.", "PBEsol": -0.41, "RPBE": -0.2}, {"member": "amorphous Ru₅₀Ta₅₀", "note": "In 4 of 6 places it took a host atom's site.", "r²SCAN": 0.47, "PBEsol": 0.38, "RPBE": 0.54}]}, {"quantity": "the mean barrier of the lowest single hop that was found from where it came to rest, in eV", "methods_and_checks": ["Plane-wave PAW DFT, on paths that a learned potential proposed, in cells of 100 to 120 atoms that learned potentials quenched. The other methods are single points on them, and PBEsol's and RPBE's are scaled to their own volumes. This missed its check. In 16 scored cases in glasses of metals alone, the main method's mean barrier was on average 48% from the measured activation energy of diffusion (Hahn et al., 1987; Dörner and Mehrer, 1991; Sharma et al., 1994; Faupel et al., 2003; Rigoni et al., 2024), and too low in all, where our mark was 20%. So these single hops' barriers and rates shouldn't be taken for those of long-range diffusion. Changes between guests in one glass were off by a mean of 0.18 eV, or 65% of their measured size, and 8 of the 8 over 0.3 eV had the right sign. Ag's mean barrier in CuZr was 32% over a doubtful measurement that we had set aside beforehand. No solution energy was checked. Sites differ, so in nitrides and carbides a case's mean solution energy has a standard error of about 0.24 eV (34% of its typical size), and its mean barrier one of 0.23 eV (18%). In other hosts those are 0.16 eV (26%) and 0.18 eV (16%)."], "members": [{"member": "amorphous Ru₅₀Ti₅₀", "note": "In 3 of 6 places it took a host atom's site.", "r²SCAN": 0.89, "PBEsol": 0.93, "RPBE": 0.83}, {"member": "amorphous Ru₅₀Zr₅₀", "note": "In 4 of 6 places it took a host atom's site.", "r²SCAN": 1.21, "PBEsol": 1.23, "RPBE": 1.13}, {"member": "amorphous Ru₅₀Ta₅₀", "note": "In 4 of 6 places it took a host atom's site.", "r²SCAN": 1.67, "PBEsol": 1.58, "RPBE": 1.5}], "agreement": {"margin": 0.05, "all methods": {"on_each_member's_sign": {"agree": 3, "disagree": 0}, "on_each_pair's_order": {"agree": 3, "disagree": 0}}, "PBEsol against r²SCAN": {"on_each_member's_sign": {"agree": 3, "disagree": 0}, "on_each_pair's_order": {"agree": 3, "disagree": 0}, "mean_difference": -0.01, "mean_absolute_difference_as_percent_of_the_mean_size": 4.0, "mean_absolute_difference_in_changes_between_members_as_percent_of_their_mean_size": 16.7}, "RPBE against r²SCAN": {"on_each_member's_sign": {"agree": 3, "disagree": 0}, "on_each_pair's_order": {"agree": 3, "disagree": 0}, "mean_difference": -0.103, "mean_absolute_difference_as_percent_of_the_mean_size": 8.2, "mean_absolute_difference_in_changes_between_members_as_percent_of_their_mean_size": 14.1}}}, {"quantity": "the mean energy at that hop's top, against the guest's element, in eV", "methods_and_checks": ["Plane-wave PAW DFT, on paths that a learned potential proposed, in cells of 100 to 120 atoms that learned potentials quenched. The other methods are single points on them, and PBEsol's and RPBE's are scaled to their own volumes. This missed its check. In 16 scored cases in glasses of metals alone, the main method's mean barrier was on average 48% from the measured activation energy of diffusion (Hahn et al., 1987; Dörner and Mehrer, 1991; Sharma et al., 1994; Faupel et al., 2003; Rigoni et al., 2024), and too low in all, where our mark was 20%. So these single hops' barriers and rates shouldn't be taken for those of long-range diffusion. Changes between guests in one glass were off by a mean of 0.18 eV, or 65% of their measured size, and 8 of the 8 over 0.3 eV had the right sign. Ag's mean barrier in CuZr was 32% over a doubtful measurement that we had set aside beforehand. No solution energy was checked. Sites differ, so in nitrides and carbides a case's mean solution energy has a standard error of about 0.24 eV (34% of its typical size), and its mean barrier one of 0.23 eV (18%). In other hosts those are 0.16 eV (26%) and 0.18 eV (16%)."]}]}